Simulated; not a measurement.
{"formula": "YPt2B2C", "space_group": "I4/mmm", "property": "surface energy and work function", "of": {"face": "(0 0 1)", "termination": "half a plane of Pt, with B at 1.23 Å beneath it as cut"}, "method": {"name": "r²SCAN on a slab", "program": "dft", "known_error": "In our r²SCAN tests, work functions were 0.2 eV too low on average and up to 0.7 (37 faces of 16 crystals), and five elements' mean surface energies within 21% of measurement; compounds' are untested."}, "notes": ["The surface stress is rough: in our test on one face of a metal, it went from 0.8 to 1.9 N/m with the mesh and the thickness.", "The cut leaves half of one plane on each side, and a face that ends in a whole plane can have very different values.", "The cut breaks 28.0 Pt–B (2.25 Å), 28.0 Y–Pt (3.30 Å) and 14.0 Pt–Pt (2.67 Å) bonds per nm², for the two new faces together.", "The slab is bare and stoichiometric. A learned potential (PET-OMat) chose its cut and starting positions, from which r²SCAN relaxed it. A reconstruction may have been missed, and no other thickness was tried.", "The values leave out spin–orbit coupling."], "values": {"surface_energy_J_per_m2": 1.67, "work_function_eV": 4.41, "tensile_surface_stress_averaged_over_directions_N_per_m": 0.3, "outer_atoms_move_out_from_slab_middle_A": {"Pt": -0.24}}, "structure": {"cell": {"a": 3.777, "c": 10.803}, "sites": [["Y", "2a", 0, 0, 0], ["Pt", "4d", 0, 0.5, 0.25], ["B", "4e", 0, 0, 0.3636], ["C", "2b", 0, 0, 0.5]], "relaxed_in": "r²SCAN", "starting_structure": "a calculated one from the Materials Cloud three-dimensional crystals database, as copied in the data set Massive Atomic Diversity", "slab": {"atoms": 36, "thickness_A": 16.2, "surface_cell": {"a": 5.34, "b": 5.34, "gamma": 90.0}}}, "ground_state": {"method": "r²SCAN", "program": "dft", "energy_above_hull_meV_per_atom": 62, "magnetic_order": "none"}, "run_times": {"this_property": ["The learned potential PET-OMat, first guess at the structure, which DFT may not use (6 atoms): 13 s on 4 vCPUs (AMD EPYC).", "The learned potential PET-OMat, screening and relaxations of candidate slabs, 3 runs (at most 112 atoms): from 43 s (1 face) to 4.4 min (13 faces) on 16 vCPUs, summing to 5.9 min.", "r²SCAN relaxation in a fixed cell, 4 runs (cell with vacuum): from 24 s (30 atoms, 42 k-points, 5 steps) to 70 s (48 atoms, 30 k-points, 7 steps) on 16 vCPUs (AMD EPYC), summing to 3.3 min.", "r²SCAN single point, 6 runs: from 18 s (12 atoms, 1,452 k-points) to 74 s (24 atoms, 135 k-points, cell with vacuum) on 16 vCPUs (AMD EPYC), summing to 4.3 min.", "r²SCAN single point, 2 runs (6 atoms): 66 s (2,565 k-points) and 75 s (2,772 k-points) on 4 vCPUs (AMD EPYC).", "Together these used 3.8 vCPU-hours.", "These runs were for 4 cuts of its faces together."]}}